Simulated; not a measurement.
{"formula": "BaCaPdAl", "space_group": "R3m", "property": "relaxed structure and formation energy", "method": {"name": "r²SCAN+rVV10", "program": "dft", "known_error": "On layered crystals in our tests, it missed measured formation enthalpies by 0.08 eV per atom and volumes by 1.9% on average. Its competing phases and elements may have used any of our builds. Put on one zero, their energies agreed within 0.13 meV per atom in nine of ten, but about one magnetic run in fifty ended in another state."}, "notes": ["A learned potential took the relaxation's first steps, and DFT finished it. No distortion of lower symmetry was looked for, except any that an order of spins or orbitals brings, so the crystal may be unstable against one.", "The hull is built from a list of measured and predicted phases of these elements, in the same method. Most of those were relaxed by a learned potential and then loosely by DFT, which in a few left the potential's cell as it was.", "In our tests the cohesive energies of 22 transition metals missed by 0.4 eV per atom on average, and a compound carries its elements' errors in proportion.", "The states at the Fermi level are averaged over about 0.1 eV.", "Our list of phases has no other structure of this formula, so none was compared.", "r²SCAN+rVV10 can give a metal moments that are too large, or that the real one lacks, and can choose the wrong order."], "caution": "Some of these results are doubtful; see the notes after them.", "structure": {"cell": {"a": 4.335, "c": 24.468}, "sites": [["Ba", "3a", 0, 0, 0], ["Ca", "3a", 0, 0, 0.179], ["Pd", "3a", 0, 0, 0.4358], ["Al", "3a", 0, 0, 0.7649]], "relaxed_in": "r²SCAN+rVV10", "before_relaxation": {"source": "a calculated one from the Alexandria database", "space_group": "R3m", "cell": {"a": 4.44, "c": 23.976}, "sites": [["Ba", "3a", 0, 0, 0], ["Ca", "3a", 0, 0, 0.1749], ["Pd", "3a", 0, 0, 0.4327], ["Al", "3a", 0, 0, 0.7639]]}}, "values": {"formation_energy_eV_per_atom": -0.442, "energy_above_hull_meV_per_atom": 110, "cohesive_energy_eV_per_atom": 3.6, "band_gap_eV": 0.0, "states_at_fermi_level_per_eV_per_atom": 0.77, "unenhanced_sommerfeld_coefficient_mJ_per_K2_per_mol_of_atoms": 1.81, "density_g_per_cm3": 3.89, "volume_Å3_per_atom": 33.18, "magnetic_order": "ferromagnetic", "kind_of_order_is_decided_in_this_method": false, "net_moment_μB_per_formula_unit": 0.75, "dimensions_of_bonding": 2, "is_polar": true, "nearest_neighbours_Å": {"Pd–Al": 2.5, "Ca–Pd": 3.13, "Ba–Al": 3.47}, "neighbours": {"Ba": "3 Al at 3.47 Å, 3 Pd at 3.54 Å and 6 Ba at 4.34 Å", "Ca": "3 Pd at 3.13 Å and 3 Al at 3.19 Å", "Pd": "3 Al at 2.50 Å, 3 Ca at 3.13 Å and 3 Ba at 3.54 Å", "Al": "3 Pd at 2.50 Å, 3 Ca at 3.19 Å and 3 Ba at 3.47 Å"}, "lowest_mixture_of_other_formulas": [{"formula": "CaPdAl", "space_group": "Pbcm", "share_of_atoms": 0.75, "formation_energy_eV_per_atom": -0.737, "structure_is_from": "the Materials Project"}, {"formula": "Ba", "share_of_atoms": 0.25}], "energy_above_that_mixture_meV_per_atom": 110}, "notes_on_the_results": {"notes": ["The strongest bonds, judged by their lengths, form layers, and the shortest contact between those is Ba–Ca at 4.53 Å.", "The formation energy is relative to bcc Ba, fcc Ca, fcc Pd (ferromagnetic in r²SCAN+rVV10, unlike the real metal; the moments lower that metal by about 10 meV per Pd atom) and fcc Al.", "The magnetic order is undecided, since no order with opposed spins was tried."]}, "run_times": {"relaxation_and_ground_state": ["The learned potential PET-MAD, first guess at the structure, which DFT may not use (4 atoms): 16 s on 4 vCPUs (AMD EPYC).", "r²SCAN+rVV10 single point, 4 runs (4 atoms): from 9 s to 22 s (both of those: 256 k-points, spin-polarised, light settings) on 4 vCPUs, summing to 53 s.", "r²SCAN+rVV10 relaxation, 3 runs (4 atoms): from 27 s (338 k-points, spin-polarised, 8 steps) to 60 s (1,728 k-points, spin-polarised, 5 steps) on 16 vCPUs, summing to 2.0 min.", "r²SCAN+rVV10 relaxation (4 atoms, 338 k-points, 6 steps): 31 s on 4 vCPUs (Intel Xeon).", "r²SCAN+rVV10 single point with band energies (4 atoms, 1,728 k-points, bands at 180 k-points, spin-polarised): 27 s on 16 vCPUs (AMD EPYC).", "Together these used 46 vCPU-minutes."]}}